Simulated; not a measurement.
{"formula": "Ga4AlSb5", "space_group": "R3m", "property": "point defect", "of": {"defect": "interstitial H"}, "method": {"name": "HSE06 supercell at one k-point, with the atoms held where r²SCAN+rVV10 left them after a search in PBEsol, and corrected for its size", "program": "VASP 6.6.1, with our DFT code for the band gap and the permittivities, and pydefect 0.10.1 for the correction", "known_error": "Hydrogen's levels were 0.09 eV from measured ones on average in eight semiconductors."}, "notes": ["Charges from +1 to −1 were calculated, in a supercell of 70 atoms whose images lie 11.4 Å apart. There, at one mean-value k-point, away from Γ, VASP relaxed twelve defect structures with PBEsol, and then, with r²SCAN+rVV10, the best at each charge that the defect held. A relaxation stops, often at its first step in the second functional, once it is predicted to gain under 4 meV more in the first or 8 meV in the second, and that gain is counted. One that runs out of steps may have up to 50 meV left. The size correction (after Kumagai and Oba) uses a static permittivity of 15.0 to 15.2 by axis.", "Only its likeliest places were calculated, so a lower one may have been missed. Only the nearest neighbours are listed, so longer bonds may be left out.", "The remaining notes are on the crystal's structure and ground state.", "Without spin–orbit coupling, a narrow gap in r²SCAN+rVV10 of a compound of Sb, Te, Hg or Tl can be too wide as well as too narrow.", "With spin–orbit coupling a gap in r²SCAN+rVV10 is usually too narrow, so it needn't be nearer the real one than the gap without."], "structure": {"cell": {"a": 4.325, "c": 52.961}, "sites": [["Ga", "3a", 0, 0, 0], ["Ga", "3a", 0, 0, 0.2004], ["Ga", "3a", 0, 0, 0.3998], ["Ga", "3a", 0, 0, 0.6002], ["Al", "3a", 0, 0, 0.8], ["Sb", "3a", 0, 0, 0.0499], ["Sb", "3a", 0, 0, 0.2503], ["Sb", "3a", 0, 0, 0.4498], ["Sb", "3a", 0, 0, 0.6501], ["Sb", "3a", 0, 0, 0.8504]], "relaxed_in": "r²SCAN+rVV10", "starting_structure": "a guess, made by putting other elements into another crystal's structure, and relaxing or resizing it with learned potentials"}, "values": {"host_band_gap_eV": 0.96, "stable_charges": [1, -1], "transition_levels": [{"charges": "+1/-1", "above_valence_band_eV": 0.44, "below_conduction_band_eV": 0.53}]}, "ground_state": {"method": "r²SCAN+rVV10", "program": "our DFT code", "energy_above_hull_meV_per_atom": 1, "magnetic_order": "none"}, "notes_on_the_results": {"notes": ["VASP then ran HSE06 on two of the defect's structures and on the perfect cell, with the atoms held. Those are the states that were stable in r²SCAN or might become so, and the hybrid hasn't tested any other charge. The valence-band top is the perfect cell's highest level, moved by r²SCAN's step from its k-point to the true top, and the gap of 1.0 eV is HSE06's by our DFT code. These values leave out spin–orbit coupling, which narrows the ground state's gap by 0.21 eV.", "As the Fermi level rises through the gap, the defect's charge goes from +1 to −1. (+1/−1) lies 0.44 eV above the valence-band top and 0.53 eV below the conduction-band bottom. It takes more than one electron at once (negative U), and there the charge 0 lies 0.42 eV higher by a hydrogen-like estimate.", "Counting from the valence-band top, the study from r²SCAN+rVV10's energies, in the same gap, has (+1/−1) at 0.28 eV.", "At a charge of +1, it has 1 Al at 1.75 Å and 1 Sb at 1.75 Å. At a charge of −1, it has 2 Al at 1.84 Å."]}, "run_times": {"this_property": ["Our DFT code, r²SCAN single point, 2 runs (10 atoms): 9 s (49 k-points) and 15 s (169 k-points) on 4 vCPUs (AMD EPYC).", "Our DFT code, r²SCAN single point with band energies, 3 runs (10 atoms, 100 k-points): from 14 s (bands at 7 k-points) to 27 s (bands at 55 k-points) on 4 vCPUs (AMD EPYC), summing to 57 s.", "Our DFT code, HSE06 single point with band energies (10 atoms, 64 k-points, bands at 2 k-points): 2.0 min on 16 vCPUs (AMD EPYC).", "Our DFT code, r²SCAN DFPT Γ-point phonons, permittivity and Born charges with their ground state (10 atoms, 169 k-points, further k-points of its own for the field's response): 4.4 min on 16 vCPUs (AMD EPYC).", "pydefect, finite-size charge corrections, 14 runs: 2 to 3 s each on 4 vCPUs (AMD EPYC), summing to 32 s.", "Its runs, timed or not, include those on the perfect crystal, and the semilocal search for the defect's structures."]}}